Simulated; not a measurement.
{"formula": "Tl2SrO4", "space_group": "Pnma", "property": "phonon spectrum", "method": {"name": "harmonic phonons by finite displacements in r²SCAN", "program": "Our DFT code for the forces and phonopy 4.13 for the interpolation, with our own scripts for the force constants and sums", "known_error": "In our tests of r²SCAN on insulators without moments, the highest optical frequency at Γ, without any longitudinal shift, was typically 1.3% from the measured one (91 crystals) and the entropy at 298 K 1.2% (62), with nine in ten within about 6 and 4%, but one soft polar mode was 30% too low."}, "notes": ["The force constants are from frozen waves at 8 distinct wavevectors, on a superlattice that is at least 6 Å across.", "The LO–TO splitting is from Born charges and ε∞ found by perturbation theory in our DFT code with r²SCAN.", "On a superlattice under 10 Å across the displacements may be off by 5% or more, since it has few of the long waves on which they rest.", "The sums over the modes are given whether or not the crystal survives to each temperature, and leave out anharmonicity and thermal expansion.", "An instability between the calculated wavevectors could be missed, as could a weak one to a uniform strain.", "The Debye temperature is that of a Debye spectrum with the same mean frequency, and can lie far from the usual one, which rests on the sound waves.", "The dispersion's lines are in the reciprocal axes of the conventional cell, and run from Γ up to the wave that doubles the primitive cell. A point with * is interpolated, which is least sure for the lowest branches, and can make a real mode imaginary. At ζ = 0 the longitudinal modes have their shift for that direction. On a superlattice under 10 Å across, a low mode with * can be off by half or more, as one was in our test of HfVGe.", "Wavevectors q are in the reciprocal axes of the conventional cell.", "The vibrations are calculated without spin–orbit coupling, which can shift them with such heavy atoms."], "caution": "The crystal's structure or ground state is in some doubt; see the notes after the results.", "structure": {"cell": {"a": 10.076, "b": 3.43, "c": 11.767}, "sites": [["Tl", "4c", 0.0769, 0.25, 0.3907], ["Tl", "4c", 0.0789, 0.25, 0.8917], ["Sr", "4c", 0.246, 0.25, 0.1514], ["O", "4c", 0.0864, 0.25, 0.5745], ["O", "4c", 0.2883, 0.25, 0.8211], ["O", "4c", 0.3748, 0.25, 0.5233], ["O", "4c", 0.4817, 0.25, 0.2795]], "relaxed_in": "r²SCAN", "starting_structure": "a measured one from the Crystallography Open Database"}, "values": {"has_imaginary_modes": false, "highest_frequency_cm-1": 541, "optical_frequencies_at_gamma_cm-1": [45, 52, 56, 56, 57, 58, 60, 60, 70, 74, 75, 78, 85, 87, 89, 92, 94, 94, 96, 106, 106, 117, 125, 132, 138, 145, 145, 152, 154, 156, 163, 170, 171, 172, 187, 189, 198, 220, 223, 225, 235, 240, 254, 254, 260, 263, 264, 266, 268, 268, 273, 285, 288, 290, 301, 313, 313, 317, 337, 339, 346, 357, 361, 368, 371, 372, 374, 396, 419, 420, 421, 435, 470, 477, 486, 492, 496, 515, 515, 533, 541], "frequencies_at_zone_boundary_cm-1": {"q = (0, 0, 1/2)": [29, 29, 30, 30, 54, 54, 62, 62, 62, 62, 68, 68, 72, 72, 74, 74, 78, 78, 89, 89, 95, 95, 109, 109, 121, 121, 138, 138, 143, 143, 158, 158, 166, 166, 170, 170, 177, 177, 188, 188, 222, 222, 236, 236, 251, 251, 256, 256, 260, 260, 271, 271, 274, 274, 284, 284, 304, 304, 314, 314, 330, 330, 361, 361, 361, 361, 368, 368, 369, 369, 420, 420, 421, 421, 462, 462, 489, 489, 500, 500, 525, 525, 541, 541], "q = (1/2, 0, 0)": [33, 33, 36, 36, 53, 53, 61, 61, 63, 63, 67, 67, 71, 71, 74, 74, 90, 90, 91, 91, 95, 95, 105, 105, 123, 123, 128, 128, 148, 148, 154, 154, 162, 162, 181, 181, 182, 182, 198, 198, 226, 226, 233, 233, 250, 250, 255, 255, 264, 264, 265, 265, 268, 268, 288, 288, 307, 307, 318, 318, 334, 334, 350, 350, 359, 359, 370, 370, 394, 394, 409, 409, 430, 430, 470, 470, 482, 482, 494, 494, 515, 515, 537, 537], "q = (1/2, 0, 1/2)": [39, 39, 45, 45, 46, 46, 48, 48, 63, 63, 71, 71, 78, 78, 84, 84, 88, 88, 91, 91, 94, 94, 99, 99, 113, 113, 124, 124, 155, 155, 160, 160, 168, 168, 174, 174, 178, 178, 183, 183, 227, 227, 232, 232, 253, 253, 256, 256, 258, 258, 263, 263, 278, 278, 296, 296, 302, 302, 315, 315, 336, 336, 343, 343, 361, 361, 368, 368, 399, 399, 401, 401, 430, 430, 458, 458, 491, 491, 496, 496, 529, 529, 530, 530], "q = (0, 1/2, 0)": [69, 69, 73, 73, 74, 74, 75, 75, 89, 89, 92, 92, 96, 96, 106, 106, 115, 115, 120, 120, 122, 122, 133, 133, 139, 139, 140, 140, 163, 163, 165, 165, 168, 168, 182, 182, 191, 191, 194, 194, 244, 244, 247, 247, 259, 259, 267, 267, 276, 276, 280, 280, 306, 306, 325, 325, 329, 329, 336, 336, 357, 357, 366, 366, 381, 381, 391, 391, 404, 404, 415, 415, 447, 447, 450, 450, 472, 472, 479, 479, 481, 481, 487, 487], "q = (1/2, 1/2, 0)": [71, 71, 71, 71, 76, 76, 76, 76, 88, 88, 88, 88, 103, 103, 103, 103, 117, 117, 117, 117, 126, 126, 126, 126, 141, 141, 141, 141, 162, 162, 162, 162, 176, 176, 176, 176, 193, 193, 193, 193, 240, 240, 240, 240, 268, 268, 268, 268, 276, 276, 276, 276, 308, 308, 308, 308, 342, 342, 342, 342, 368, 368, 368, 368, 380, 380, 380, 380, 407, 407, 407, 407, 449, 449, 449, 449, 476, 476, 476, 476, 485, 485, 485, 485], "q = (0, 1/2, 1/2)": [71, 71, 71, 71, 73, 73, 76, 76, 92, 92, 94, 94, 95, 95, 102, 102, 116, 116, 119, 119, 124, 124, 131, 131, 137, 137, 141, 141, 165, 165, 166, 166, 170, 170, 182, 182, 190, 190, 193, 193, 241, 241, 256, 256, 260, 260, 270, 270, 284, 284, 286, 286, 299, 299, 317, 317, 321, 321, 336, 336, 350, 350, 357, 357, 391, 391, 398, 398, 412, 412, 412, 412, 442, 442, 448, 448, 472, 472, 481, 481, 482, 482, 487, 487], "q = (1/2, 1/2, 1/2)": [72, 72, 72, 72, 73, 73, 73, 73, 92, 92, 92, 92, 101, 101, 101, 101, 117, 117, 117, 117, 125, 125, 125, 125, 141, 141, 141, 141, 163, 163, 163, 163, 177, 177, 177, 177, 191, 191, 191, 191, 249, 249, 249, 249, 264, 264, 264, 264, 280, 280, 280, 280, 304, 304, 304, 304, 335, 335, 335, 335, 369, 369, 369, 369, 381, 381, 381, 381, 414, 414, 414, 414, 445, 445, 445, 445, 477, 477, 477, 477, 485, 485, 485, 485]}, "dispersion_cm-1": {"(ζ, 0, 0)": {"ζ = 0": [0, 0, 0, 45, 52, 55, 56, 57, 58, 60, 61, 70, 74, 75, 78, 85, 87, 89, 92, 94, 94, 96, 106, 106, 118, 125, 132, 145, 145, 151, 152, 154, 156, 169, 171, 172, 187, 189, 193, 198, 220, 223, 225, 235, 240, 254, 254, 260, 263, 264, 268, 268, 273, 279, 285, 288, 301, 313, 313, 313, 317, 339, 346, 357, 361, 368, 370, 371, 372, 396, 418, 419, 421, 435, 467, 470, 477, 486, 492, 497, 515, 516, 533, 541], "ζ = 1/4*": [17, 19, 34, 43, 52, 53, 55, 58, 59, 60, 62, 70, 73, 74, 77, 84, 88, 92, 92, 93, 96, 96, 98, 108, 120, 121, 132, 138, 147, 149, 153, 154, 158, 166, 175, 176, 185, 186, 196, 198, 222, 227, 232, 233, 238, 254, 255, 262, 262, 263, 264, 268, 271, 273, 282, 291, 303, 311, 315, 316, 322, 339, 348, 357, 358, 360, 368, 371, 389, 392, 407, 419, 427, 432, 468, 470, 479, 485, 493, 496, 515, 515, 534, 540], "ζ = 1/2": [33, 33, 36, 36, 53, 53, 61, 61, 63, 63, 67, 67, 71, 71, 74, 74, 90, 90, 91, 91, 95, 95, 105, 105, 123, 123, 128, 128, 148, 148, 154, 154, 162, 162, 181, 181, 182, 182, 198, 198, 226, 226, 233, 233, 250, 250, 255, 255, 264, 264, 265, 265, 268, 268, 288, 288, 307, 307, 318, 318, 334, 334, 350, 350, 359, 359, 370, 370, 394, 394, 409, 409, 430, 430, 470, 470, 482, 482, 494, 494, 515, 515, 537, 537]}, "(0, ζ, 0)": {"ζ = 0": [0, 0, 0, 45, 52, 55, 56, 57, 59, 60, 60, 70, 74, 75, 78, 85, 87, 89, 92, 94, 94, 96, 106, 106, 117, 125, 132, 138, 145, 145, 151, 154, 156, 163, 169, 171, 172, 187, 189, 198, 221, 223, 225, 235, 254, 254, 258, 260, 264, 266, 268, 268, 273, 285, 288, 290, 301, 313, 313, 317, 337, 339, 344, 346, 357, 368, 371, 372, 374, 396, 419, 420, 421, 435, 465, 470, 477, 486, 492, 496, 515, 515, 533, 541], "ζ = 1/4*": [47, 50, 59, 63, 64, 69, 73, 74, 75, 83, 85, 85, 94, 94, 98, 100, 101, 105, 112, 119, 121, 124, 131, 135, 140, 141, 143, 145, 148, 151, 152, 158, 159, 159, 165, 168, 169, 172, 174, 181, 241, 252, 255, 258, 264, 266, 267, 277, 277, 281, 285, 287, 292, 297, 309, 313, 314, 319, 321, 323, 346, 348, 354, 354, 367, 376, 380, 382, 389, 404, 409, 411, 417, 425, 462, 462, 473, 475, 476, 477, 497, 499, 509, 511], "ζ = 1/2": [69, 69, 73, 73, 74, 74, 75, 75, 89, 89, 92, 92, 96, 96, 106, 106, 115, 115, 120, 120, 122, 122, 133, 133, 139, 139, 140, 140, 163, 163, 165, 165, 168, 168, 182, 182, 191, 191, 194, 194, 244, 244, 247, 247, 259, 259, 267, 267, 276, 276, 280, 280, 306, 306, 325, 325, 329, 329, 336, 336, 357, 357, 366, 366, 381, 381, 391, 391, 404, 404, 415, 415, 447, 447, 450, 450, 472, 472, 479, 479, 481, 481, 487, 487]}, "(0, 0, ζ)": {"ζ = 0": [0, 0, 0, 45, 52, 55, 56, 57, 58, 60, 60, 70, 74, 75, 78, 85, 87, 89, 92, 94, 94, 96, 106, 108, 117, 125, 132, 138, 145, 145, 151, 156, 159, 163, 169, 171, 172, 187, 189, 199, 220, 223, 225, 235, 240, 254, 254, 260, 263, 264, 266, 268, 273, 280, 288, 290, 301, 313, 313, 317, 330, 337, 346, 357, 358, 361, 368, 371, 372, 374, 419, 420, 421, 421, 458, 470, 486, 492, 496, 500, 515, 533, 541, 541], "ζ = 1/4*": [15, 16, 32, 41, 43, 53, 56, 60, 61, 61, 64, 71, 73, 73, 77, 78, 88, 89, 89, 91, 94, 95, 105, 108, 116, 127, 132, 141, 144, 145, 154, 159, 159, 164, 168, 171, 179, 182, 186, 196, 221, 224, 232, 235, 238, 255, 255, 260, 264, 265, 267, 267, 276, 280, 281, 288, 301, 310, 313, 316, 330, 332, 354, 358, 359, 361, 368, 370, 371, 372, 419, 421, 421, 421, 459, 467, 487, 491, 498, 500, 518, 531, 541, 541], "ζ = 1/2": [29, 29, 30, 30, 54, 54, 62, 62, 62, 62, 68, 68, 72, 72, 74, 74, 78, 78, 89, 89, 95, 95, 109, 109, 121, 121, 138, 138, 143, 143, 158, 158, 166, 166, 170, 170, 177, 177, 188, 188, 222, 222, 236, 236, 251, 251, 256, 256, 260, 260, 271, 271, 274, 274, 284, 284, 304, 304, 314, 314, 330, 330, 361, 361, 361, 361, 368, 368, 369, 369, 420, 420, 421, 421, 462, 462, 489, 489, 500, 500, 525, 525, 541, 541]}}, "density_of_states": {"bin_width_cm-1": 40, "percent_of_modes": [1, 11, 13, 11, 10, 1, 11, 9, 6, 7, 6, 5, 6, 1]}, "mean_frequency_cm-1": 244, "mean_frequency_by_element_cm-1": {"Tl": 111, "Sr": 139, "O": 337}, "debye_temperature_of_the_mean_frequency_K": 468, "widest_gap_cm-1": 21, "branch_groups": [{"branches": 40, "range_cm-1": [0, 199], "kinetic_energy_percent": {"Tl": 57, "Sr": 29, "O": 14}}, {"branches": 44, "range_cm-1": [220, 541], "kinetic_energy_percent": {"O": 97}}], "zero_point_energy_meV_per_atom": 45.4, "vibrational_free_energy_meV_per_atom": {"50 K": 45, "100 K": 42, "200 K": 27, "298 K": 3, "600 K": -112, "1000 K": -321}, "vibrational_entropy_J_per_K_mol_atoms": {"50 K": 2.9, "100 K": 8.8, "200 K": 19.5, "298 K": 27.7, "600 K": 43.8, "1000 K": 56.3}, "isochoric_heat_capacity_J_per_K_mol_atoms": {"50 K": 5.6, "100 K": 11.8, "200 K": 18.9, "298 K": 21.7, "600 K": 24.0, "1000 K": 24.6}, "isochoric_specific_heat_at_298_K_J_per_g_K": 0.271, "mean_on_site_force_constant_N_per_m": {"Tl": 200, "Sr": 111, "O": 118}, "rms_displacement_along_one_axis_at_298_K_Å": {"Tl": 0.077, "Sr": 0.084, "O": 0.093}, "rms_displacement_along_one_axis_at_0_K_Å": {"Tl": 0.031, "Sr": 0.04, "O": 0.061}, "rms_displacement_by_axis_at_298_K_Å": {"Tl": {"a": 0.081, "b": 0.076, "c": 0.075}, "Sr": {"a": 0.088, "b": 0.079, "c": 0.086}, "O": {"a": 0.099, "b": 0.091, "c": 0.091}}}, "ground_state": {"method": "r²SCAN", "program": "our DFT code", "energy_above_hull_meV_per_atom": 0, "magnetic_order": "none"}, "notes_on_the_results": {"notes": ["The optical frequencies at Γ are without the shift of the longitudinal modes, which takes none above the highest.", "The zone's boundary is listed only where a wave doubles the cell. The softest mode there has 78% of its kinetic energy on Tl and 13% on Sr, and moves the atoms mostly along b. Tl moves furthest.", "The remaining notes are on the crystal's structure and ground state.", "Only estimates put some other structures of this formula higher, so one may still be lower. They rest partly on a stored DFT result in ABINIT's r²SCAN, shifted by a fit to the scale of our DFT code's r²SCAN, and partly on a structure that a learned potential relaxed, and DFT didn't.", "In r²SCAN, a gap as narrow as this crystal's is often half the real one, or less."]}, "run_times": {"this_property": ["Our DFT code, r²SCAN single point, 115 runs: from 17 s (28 atoms, 128 k-points) to 3.1 min (56 atoms, 64 k-points) on 16 vCPUs, summing to 2.7 h.", "Our DFT code, r²SCAN DFPT permittivity and Born charges with their ground state (28 atoms, 96 k-points, further k-points of its own for the field's response): 8.4 min on 16 vCPUs (Intel Xeon).", "phonopy, phonon spectrum and thermal properties from given force constants (28 atoms): 13 s on 4 vCPUs (Intel Xeon).", "phonopy, phonon density of states from given force constants (28 atoms): 4 s on 4 vCPUs (Intel Xeon).", "phonopy, phonon dispersion from given force constants (28 atoms): 3 s on 4 vCPUs (Intel Xeon).", "Together these used 45 vCPU-hours."]}}